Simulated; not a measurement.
{"formula": "CeWO4Br", "space_group": "Pc", "property": "relaxed structure and formation energy", "method": {"name": "r²SCAN+U (U = 1 eV on Ce and 3 eV on W)", "program": "dft", "known_error": "On oxides and halides of Ce and uranium in our tests, it missed measured formation enthalpies by 0.04 eV per atom on average."}, "notes": ["The values with spin–orbit coupling rest on a further run, with no atom moved and the spins started along c. All the others leave it out.", "The hull is built from a list of measured and predicted phases of these elements, in the same method. Most of those were relaxed by a learned potential and then loosely by DFT, which in a few left the potential's cell as it was.", "The energies of the metals with a U, and of O₂, F₂ and Cl₂, each have a shift that is fitted to measured formation enthalpies.", "A label such as Ce1 counts that element's sites, in the structure's order.", "Our list of phases has no other structure of this formula, so none was compared.", "The electrons with a U may settle in several states, and this is the lowest that a search found in this cell. The moment on Ce is the spin alone, without the orbital moment, which opposes the spin and is usually larger.", "The formation energy isn't corrected for spin–orbit coupling.", "In our tests on UO₂, CeO₂ and CeF₃, the gap in r²SCAN+U was about 1 to 3 eV too narrow (against the measured gaps in Chen and Kaltsoyannis, J. Phys. Chem. C 126, 11426, 2022; Lukens et al., Chemical Science, 2023; and Itoh et al., Journal of Luminescence, 2009).", "With spin–orbit coupling a gap in r²SCAN+U is usually too narrow, so it needn't be nearer the real one than the gap without.", "r²SCAN+U can choose the wrong magnetic order, or give one to a crystal that really has none."], "caution": "Some of these results are doubtful; see the notes after them.", "values": {"formation_energy_eV_per_atom": -2.728, "energy_above_hull_meV_per_atom": 0, "band_gap_eV": 1.57, "gap_is_direct": true, "least_direct_gap_eV": 1.57, "density_g_per_cm3": 6.72, "volume_Å3_per_atom": 16.51, "magnetic_order": "ferromagnetic", "kind_of_order_is_decided_in_this_method": false, "net_moment_μB_per_formula_unit": 1.0, "band_gap_with_spin_orbit_eV": 1.43, "dimensions_of_bonding": 3, "is_polar": true, "nearest_neighbours_Å": {"W–O": 1.76, "Ce–O": 2.46, "Ce–Br": 3.11}, "neighbours": {"Ce1 and Ce2": "6 O at 2.46 to 2.63 Å and 3 Br at 3.11 to 3.27 Å [1 more Br at 3.84 to 3.85 Å]", "W1 and W2": "5 O (4 at 1.76 to 1.83 and 1 at 2.16 Å) [WO₅ trigonal bipyramid]", "O1, O2, O7 and O8": "1 W at 1.82 to 1.83 Å and 2 Ce at 2.47 to 2.52 Å", "O3 and O6": "2 W (1 at 1.82 and 1 at 2.16 Å) (158° apart) and 1 Ce at 2.63 Å", "O4 and O5": "1 W at 1.76 Å and 1 Ce at 2.46 Å", "Br1 and Br2": "3 Ce at 3.11 to 3.27 Å"}, "shortest_distances_of_other_pairs_Å": {"Ce–W": 3.47, "W–W": 3.91, "Ce–Ce": 3.96}, "lowest_mixture_of_other_formulas": [{"formula": "Ce2W3O12", "space_group": "C2/c", "share_of_atoms": 0.809, "formation_energy_eV_per_atom": -2.792, "structure_is_from": "the Materials Project"}, {"formula": "CeBr3", "space_group": "P6_3/m", "share_of_atoms": 0.191, "formation_energy_eV_per_atom": -2.246, "structure_is_from": "the Materials Project"}], "energy_above_that_mixture_meV_per_atom": -41}, "measured": ["Measured at 296 K: a = 9.878 Å, b = 5.922 Å, c = 7.939 Å and β = 90.01° (Jiao et al., Dalton Transactions, 2023; COD 7714751). The relaxed volume is 0.5% smaller. In the measured cell, the relaxed fractional coordinates put every atom within 0.09 Å of its measured place.", "Measured: volume 16.59 Å³/atom (296 K, diffraction)."], "structure": {"cell": {"a": 9.887, "b": 5.985, "c": 7.812, "beta": 90.03}, "sites": [["Ce", "2a", 0, 0.0522, 0], ["Ce", "2a", 0.4383, 0.4475, 0.2489], ["W", "2a", 0.5775, 0.0019, 0.0244], ["W", "2a", 0.861, 0.4967, 0.7744], ["O", "2a", 0.4927, 0.2692, 0.5256], ["O", "2a", 0.4954, 0.2641, 0.9683], ["O", "2a", 0.5644, 0.0604, 0.2522], ["O", "2a", 0.6847, 0.5018, 0.2468], ["O", "2a", 0.7538, 0.0076, 0.4979], ["O", "2a", 0.8737, 0.439, 0.0025], ["O", "2a", 0.9438, 0.2309, 0.276], ["O", "2a", 0.9455, 0.2361, 0.7192], ["Br", "2a", 0.1941, 0.4942, 0.9975], ["Br", "2a", 0.2444, 0.0042, 0.2482]], "relaxed_in": "r²SCAN+U (U = 1 eV on Ce and 3 eV on W)", "before_relaxation": {"source": "a measured one from the Crystallography Open Database", "space_group": "Pc", "cell": {"a": 9.878, "b": 5.922, "c": 7.939, "beta": 90.01}, "sites": [["Ce", "2a", 0, 0.0471, 0], ["Ce", "2a", 0.4327, 0.4528, 0.2493], ["W", "2a", 0.5753, 0.0022, 0.0296], ["W", "2a", 0.856, 0.496, 0.7793], ["O", "2a", 0.4944, 0.2693, 0.5229], ["O", "2a", 0.4955, 0.2643, 0.9679], ["O", "2a", 0.5641, 0.0661, 0.2525], ["O", "2a", 0.6818, 0.4996, 0.2361], ["O", "2a", 0.7526, 0.0159, 0.5052], ["O", "2a", 0.8693, 0.4468, 0.0021], ["O", "2a", 0.9459, 0.2332, 0.2706], ["O", "2a", 0.9485, 0.2376, 0.721], ["Br", "2a", 0.1874, 0.4984, 0.998], ["Br", "2a", 0.2443, 0.0014, 0.2483]]}}, "notes_on_the_results": {"notes": ["DFT reaches this structure both by itself and after a learned potential has taken the relaxation's first steps. No distortion of lower symmetry was looked for, except any that an order of spins or orbitals brings, so the crystal may be unstable against one.", "The lowest orders that were compared lie within 1 meV per magnetic atom of each other, so in this method the crystal would order only below about 10 K, if at all, unless other pairs of spins couple more strongly.", "Through its 6 O and 3 Br, each Ce shares faces with 2 Ce, edges with 1 Ce and 2 W, and corners with 2 Ce and 3 W. Through its 5 O, each W shares edges with 2 Ce, and corners with 3 Ce and 2 W (W–O–W 158°).", "The formation energy is relative to Ce's fitted energy, W's fitted energy, O₂'s fitted energy and solid Br₂.", "The relaxed crystal is itself among the listed phases, and the Materials Project or the COD lists a sample in its space group.", "The magnetic order is undecided, since the lowest states are too close to rank with confidence.", "Occupations of the f and d shells' natural orbitals, out of 1 for each spin, with U = 1 eV on Ce and 3 eV on W: Ce1, majority 0.99, 0.03, 0.02 × 2, 0.01 × 3 and minority 0.02 × 2, 0.01 × 5; Ce2, majority 0.99, 0.03, 0.02 × 2, 0.01 × 3 and minority 0.02 × 2, 0.01 × 5; W1, 0.39 × 2, 0.37, 0.35, 0.31 in both spins; W2, 0.39 × 2, 0.37, 0.35, 0.31 in both spins.", "The band gap is direct, at the zone-boundary point k = (0.5, 0, 0). Both edges of the gap belong to the majority spin. The valence bands are as high at a point near k = (0.45, 0.13, 0), to within 0.01 eV. The conduction bands are as low at Γ, to within 0.01 eV. Here k is in the reciprocal axes of the conventional cell."]}, "run_times": {"relaxation_and_ground_state": ["The learned potential PET-MAD, first guess at the structure, which DFT may not use (28 atoms): 16 s on 4 vCPUs (Intel Xeon).", "r²SCAN+U single point, 24 runs (spin-polarised): from 34 s (28 atoms, 18 k-points, light settings) to 25 min (28 atoms, 90 k-points) on 16 vCPUs, summing to 1.7 h.", "r²SCAN+U single point, 7 runs (28 atoms, light settings): from 2.0 min (12 k-points, spin-polarised) to 4.0 min (18 k-points, spin-polarised) on 4 vCPUs (Intel Xeon), summing to 23 min.", "r²SCAN+U search for the lowest filling of the orbitals, 3 runs (28 atoms, 8 k-points, spin-polarised, light settings): 3.6 to 10 min each on 4 vCPUs (Intel Xeon), summing to 23 min.", "r²SCAN+U relaxation, 2 runs (28 atoms, spin-polarised): 5.5 min (18 k-points, 6 steps) and 17 min (48 k-points, 16 steps) on 16 vCPUs (AMD EPYC).", "r²SCAN+U single point with band energies, 3 runs (28 atoms, spin-polarised): from 2.4 min (18 k-points, bands at 16 k-points) to 9.3 min (90 k-points, bands at 35 k-points) on 16 vCPUs, summing to 16 min.", "r²SCAN+U+SOC single point with band energies (28 atoms, 18 k-points, bands at 16 k-points): 8.7 min on 16 vCPUs (AMD EPYC).", "r²SCAN+U+SOC single point with band energies (28 atoms, 18 k-points, with a search for the band edges over many further k-points): 56 min on 32 vCPUs (Intel Xeon).", "Together these used 72 vCPU-hours."]}}